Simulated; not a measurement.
{"formula": "Ag2ZrF8", "space_group": "P-3m1", "property": "a calculation that gave no result", "of": {"calculation": "a fit to the energies of spin orders", "settings": {"transition": "Néel"}}, "method": {"name": "a fit to the energies of spin orders, for the crystal as relaxed in r²SCAN", "program": "The DFT code for the ground state"}, "notes": ["The remaining notes are on the crystal's structure and ground state.", "r²SCAN can choose the wrong magnetic order, or give one to a crystal that really has none."], "caution": "Some of these results are doubtful; see the notes after them.", "structure": {"cell": {"a": 6.789, "c": 4.148}, "sites": [["Ag", "2d", "1/3", "2/3", 0.2633], ["Zr", "1a", 0, 0, 0], ["F", "2d", "1/3", "2/3", 0.7632], ["F", "6i", 0.1456, 0.8544, 0.2547]], "relaxed_in": "r²SCAN", "starting_structure": "a calculated one from the Alexandria database"}, "ground_state": {"method": "r²SCAN", "program": "dft", "energy_above_hull_meV_per_atom": 124, "magnetic_order": "antiferromagnetic"}, "notes_on_the_results": {"notes": ["Those differ slightly, which adds to the error of any difference between the runs, and can by itself fail a check.", "The calculation in r²SCAN gave no ordering temperature. The couplings were to be fitted to the energies of collinear orders. 14 runs were made, in cells of up to 22 atoms, of which 10 are left out, for moments that changed their sizes or directions. The k-meshes have 72 points. That leaves too few to fix the couplings, so there are no values. Spins that turn over or change size with their order don't follow a Heisenberg model.", "The remaining notes are on the crystal's structure and ground state.", "Without a U, the gap in r²SCAN of a compound with moments on an open d shell can be several times too narrow."]}, "run_times": {"this_calculation": ["r²SCAN single point, 8 runs (spin-polarised): from 13 s (11 atoms, 144 k-points) to 28 s (22 atoms, 72 k-points) on 4 vCPUs (AMD EPYC), summing to 2.6 min.", "r²SCAN single point, 12 runs (22 atoms, spin-polarised): from 7 s (72 k-points) to 19 s (60 k-points) on 16 vCPUs (AMD EPYC), summing to 2.5 min.", "r²SCAN single point (22 atoms, 72 k-points, spin-polarised): 2.0 min on 4 vCPUs (AMD EPYC).", "r²SCAN single point (22 atoms, 72 k-points, spin-polarised): 78 s on 16 vCPUs (AMD EPYC).", "Together these used 79 vCPU-minutes."]}}